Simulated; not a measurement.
{"formula": "ZnAlAsS", "space_group": "R3m", "property": "core-level binding energy in X-ray photoemission", "of": {"line": "As 3d5/2"}, "method": {"name": "HSE06 without the valence electrons' spin–orbit coupling, with a core electron taken out of one atom in a supercell of 64 atoms, and the valence electrons relaxed (ΔSCF)", "program": "dft", "known_error": "In our tests without moments, this calculation in HSE06 put 15 measured lines of elements past Ti too low by 0.4 to 2.8 eV, so only differences between one element's crystals should be set against measurements."}, "notes": ["The hole leaves the supercell charged. The DFT code adds 0.27 eV for its periodic images, with the electrons' permittivity of 6.7 to 6.8 that it gives in r²SCAN.", "Counted from the valence band's top, an energy tells as much of that top as of the atom's charge, and a spectrum that is counted from the Fermi level would lie higher.", "The energies are the calculation's own, with no measured line to set their scale. In the supercell, the DFT code's search for a lower state of the electrons was off. Satellites, vibrations and surfaces are left out.", "The remaining notes are on the crystal's structure and ground state.", "The gap in r²SCAN is typically 20 to 30% too narrow, by our tests."], "values": {"binding_energy_from_the_valence_band_top_eV": 39.38, "counted_from": "the valence band's top"}, "structure": {"cell": {"a": 3.932, "c": 19.068}, "sites": [["Zn", "3a", 0, 0, 0], ["Al", "3a", 0, 0, 0.4972], ["As", "3a", 0, 0, 0.8733], ["S", "3a", 0, 0, 0.3762]], "relaxed_in": "r²SCAN", "starting_structure": "a calculated one from the Alexandria database"}, "ground_state": {"method": "r²SCAN", "program": "dft", "energy_above_hull_meV_per_atom": 3, "magnetic_order": "none"}, "notes_on_the_results": {"notes": ["The same calculation in plain r²SCAN gives 40.53 eV. Part of that difference is the core's own, and alike in all of the element's crystals."]}, "run_times": {"this_property": ["HSE06 single point (4 atoms, 128 k-points): 7 s on 16 vCPUs (AMD EPYC).", "r²SCAN DFPT permittivity and Born charges with their ground state (4 atoms, 242 k-points, 1,024-point k-mesh for the density and further k-points of its own for the field's response): 52 s on 4 vCPUs (AMD EPYC).", "pydefect, image-charge correction: 2 s on 4 vCPUs (Intel Xeon).", "HSE06 ΔSCF core-level binding energy from a ground state and a spin-polarised core-hole run (64 atoms, 2×2×2 k-mesh): 22 min on 32 vCPUs (Intel Xeon).", "r²SCAN single point (4 atoms, 128 k-points): 4 s on 4 vCPUs (AMD EPYC).", "r²SCAN ΔSCF core-level binding energy from a ground state and a spin-polarised core-hole run (64 atoms, 2×2×2 k-mesh): 43 s on 16 vCPUs (AMD EPYC).", "Together these used 12 vCPU-hours."]}}